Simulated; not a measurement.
{"formula": "Sr3Fe2TeO9", "space_group": "P-3m1", "property": "phonon spectrum", "method": {"name": "harmonic phonons by finite displacements in r²SCAN+U", "program": "Our DFT code for the forces and phonopy 4.13 for the interpolation, with our own scripts for the force constants and sums", "known_error": "In our tests of r²SCAN, 11 of 136 crystals with a measured structure had an imaginary mode, and in 7 crystals whose lowest mode was at 20i to 73i cm⁻¹, VASP's lay within 9 cm⁻¹ of it."}, "notes": ["The force constants are from frozen waves at 4 distinct wavevectors, on a superlattice that is at least 11 Å across.", "The LO–TO splitting is from Born charges and ε∞ found by perturbation theory in our DFT code with PBEsol+U, on the crystal as relaxed in PBEsol+U, with a U of 3.5 eV on Fe, so the longitudinal modes and the highest frequency are less sure than the rest.", "The zone's boundary is listed only where a wave doubles the cell.", "The dispersion's lines are in the reciprocal axes of the conventional cell, and run from Γ up to the wave that doubles the primitive cell. A point with * is interpolated, which is least sure for the lowest branches, and can make a real mode imaginary. At ζ = 0 the longitudinal modes have their shift for that direction.", "A negative frequency is an imaginary one.", "The values leave out spin–orbit coupling.", "The remaining notes are on the crystal's structure and ground state.", "In our tests on oxides, the gap in r²SCAN with a U missed measured ones by 0.5 eV on average, and was about as often too wide as too narrow.", "r²SCAN+U can choose the wrong magnetic order, or give one to a crystal that really has none."], "caution": "Some of these results are doubtful; see the notes after them.", "structure": {"cell": {"a": 5.584, "c": 6.874}, "sites": [["Sr", "1a", 0, 0, 0], ["Sr", "2d", "1/3", "2/3", 0.3217], ["Fe", "2d", "1/3", "2/3", 0.8499], ["Te", "1b", 0, 0, 0.5], ["O", "3e", 0.5, 0, 0], ["O", "6i", 0.1622, 0.8378, 0.6605]], "relaxed_in": "r²SCAN+U (U = 2.5 eV on Fe)", "starting_structure": "a calculated one from the Materials Project"}, "values": {"has_imaginary_modes": true, "most_imaginary_frequency_cm-1": -112, "most_imaginary_at": "A", "highest_frequency_cm-1": 786, "optical_frequencies_at_gamma_cm-1": [45, 54, 54, 93, 93, 102, 109, 112, 118, 118, 120, 120, 132, 132, 134, 234, 234, 235, 248, 251, 251, 302, 302, 313, 317, 331, 331, 380, 380, 396, 396, 421, 430, 578, 578, 592, 592, 651, 651, 659, 753, 786], "frequencies_at_zone_boundary_cm-1": {"A": [-112, -112, -106, 72, 72, 74, 74, 116, 124, 124, 125, 129, 129, 136, 148, 148, 168, 174, 190, 234, 234, 238, 270, 270, 303, 303, 323, 323, 329, 366, 366, 404, 405, 405, 438, 442, 562, 562, 616, 616, 643, 643, 746, 772, 778], "M": [-84, 90, 92, 95, 99, 100, 101, 108, 120, 123, 137, 141, 154, 155, 159, 182, 191, 210, 215, 229, 253, 255, 264, 281, 282, 290, 325, 330, 333, 343, 369, 391, 395, 432, 436, 446, 567, 611, 616, 625, 644, 650, 738, 766, 767], "L": [56, 86, 94, 94, 100, 104, 111, 114, 119, 127, 134, 135, 141, 151, 158, 169, 190, 206, 221, 246, 251, 259, 267, 273, 275, 301, 316, 322, 328, 349, 372, 377, 381, 434, 437, 458, 578, 595, 611, 643, 650, 653, 722, 756, 773]}, "dispersion_cm-1": {"(ζ, 0, 0)": {"ζ = 0": [0, 0, 0, 45, 54, 54, 93, 102, 103, 109, 112, 118, 119, 120, 120, 132, 134, 162, 234, 235, 246, 248, 251, 289, 302, 302, 313, 317, 331, 374, 380, 396, 396, 414, 421, 430, 578, 589, 592, 592, 651, 659, 739, 753, 786], "ζ = 1/4*": [-61, 59, 62, 99, 99, 101, 102, 109, 112, 116, 117, 123, 131, 140, 140, 162, 170, 172, 222, 236, 241, 247, 263, 269, 294, 296, 317, 326, 331, 365, 378, 395, 395, 421, 431, 438, 571, 593, 602, 620, 648, 651, 741, 754, 780], "ζ = 1/2": [-84, 90, 92, 95, 99, 100, 101, 108, 120, 123, 137, 141, 154, 155, 159, 182, 191, 210, 215, 229, 253, 255, 264, 281, 282, 290, 325, 330, 333, 343, 369, 391, 395, 432, 436, 446, 567, 611, 616, 625, 644, 650, 738, 766, 767]}, "(ζ, ζ, 0)": {"ζ = 0": [0, 0, 0, 45, 54, 54, 93, 102, 103, 109, 112, 118, 119, 120, 120, 132, 134, 162, 234, 235, 246, 248, 251, 289, 302, 302, 313, 317, 331, 374, 380, 396, 396, 414, 421, 430, 578, 589, 592, 592, 651, 659, 739, 753, 786], "ζ = 1/3*": [78, 91, 91, 93, 93, 103, 103, 104, 121, 124, 124, 128, 162, 163, 163, 187, 187, 189, 243, 243, 256, 256, 256, 264, 299, 304, 304, 338, 338, 356, 373, 373, 376, 437, 443, 443, 577, 601, 601, 648, 648, 653, 736, 764, 764], "ζ = 1/2": [-84, 90, 92, 95, 99, 100, 101, 108, 120, 123, 137, 141, 154, 155, 159, 182, 191, 210, 215, 229, 253, 255, 264, 281, 282, 290, 325, 330, 333, 343, 369, 391, 395, 432, 436, 446, 567, 611, 616, 625, 644, 650, 738, 766, 767]}, "(0, 0, ζ)": {"ζ = 0": [0, 0, 0, 45, 54, 54, 93, 93, 102, 109, 118, 118, 119, 120, 120, 132, 132, 166, 234, 234, 248, 251, 251, 262, 302, 302, 313, 331, 331, 380, 380, 396, 396, 419, 421, 430, 578, 578, 592, 592, 651, 651, 744, 753, 786], "ζ = 1/4*": [-82, -79, -79, 42, 42, 82, 90, 90, 115, 121, 121, 124, 129, 129, 140, 140, 145, 163, 234, 234, 234, 243, 261, 261, 298, 298, 323, 332, 332, 370, 370, 402, 402, 409, 427, 441, 568, 568, 606, 606, 648, 648, 745, 761, 784], "ζ = 1/2": [-112, -112, -106, 72, 72, 74, 74, 116, 124, 124, 125, 129, 129, 136, 148, 148, 168, 174, 190, 234, 234, 238, 270, 270, 303, 303, 323, 323, 329, 366, 366, 404, 405, 405, 438, 442, 562, 562, 616, 616, 643, 643, 746, 772, 778]}}, "density_of_states": {"bin_width_cm-1": 40, "percent_of_modes": [0, 3, 16, 12, 6, 6, 8, 7, 7, 7, 5, 3, 0, 0, 4, 4, 5, 0, 4, 3], "percent_imaginary": 1.7}, "mean_frequency_cm-1": null, "zero_point_energy_meV_per_atom": null, "vibrational_entropy_J_per_K_mol_atoms": null, "isochoric_heat_capacity_J_per_K_mol_atoms": null}, "ground_state": {"method": "r²SCAN+U", "program": "our DFT code", "energy_above_hull_meV_per_atom": 0, "magnetic_order": "antiferromagnetic"}, "notes_on_the_results": {"notes": ["There are imaginary modes at 2 of the 4 wavevectors that were calculated. The lowest calculated mode is 112i cm⁻¹ at A. It has 100% of its kinetic energy on O. O moves furthest. So the crystal would distort at 0 K, unless zero-point motion prevents it. Heat can make such a structure stable, which harmonic phonons can't show.", "The optical frequencies at Γ are without the shift of the longitudinal modes, which takes none above the highest.", "The sums over the modes don't count as values, since they need every mode to be real. With every imaginary mode, which is 1.7% of all, taken as a real one of the same size, the sums over the zone give a mean frequency of 312 cm⁻¹, a zero-point energy of 58.0 meV per atom, and at 298 K an entropy of 23.7 and a heat capacity of 20.1 J/(K·mol of atoms). The lowest gap in the spectrum runs from 458 to 562 cm⁻¹.", "The forces are those of its calculated antiferromagnetic order at 0 K."]}, "run_times": {"this_property": ["Our DFT code, r²SCAN+U single point (15 atoms, 144 k-points, spin-polarised): 40 s on 4 vCPUs (AMD EPYC).", "Our DFT code, r²SCAN+U single point, 56 runs (spin-polarised): from 17 s (15 atoms, 144 k-points) to 57 s (30 atoms, 72 k-points) on 16 vCPUs, summing to 35 min.", "Our DFT code, PBEsol+U single point, 2 runs (15 atoms, spin-polarised): 13 s (4×4×4 k-mesh) and 28 s (288 k-points) on 4 vCPUs (AMD EPYC).", "Our DFT code, PBEsol+U relaxation (15 atoms, 4×4×4 k-mesh, spin-polarised, 7 steps): 28 s on 4 vCPUs (AMD EPYC).", "Our DFT code, PBEsol+U single point with band energies (15 atoms, 288 k-points, bands at 38 k-points, spin-polarised): 16 s on 16 vCPUs (AMD EPYC).", "Our DFT code, PBEsol+U single point with band energies, 3 runs (15 atoms, 288 k-points, spin-polarised): from 29 s (bands at 6 k-points) to 36 s (bands at 18 k-points) on 4 vCPUs (AMD EPYC), summing to 99 s.", "Our DFT code, PBEsol+U DFPT permittivity and Born charges with their ground state (15 atoms, 100 k-points, further k-points of its own for the field's response, spin-polarised): 41 s on 16 vCPUs (AMD EPYC).", "phonopy, phonon spectrum and thermal properties from given force constants (15 atoms): 4 s on 4 vCPUs (AMD EPYC).", "phonopy, phonon density of states from given force constants (15 atoms): 2 s on 4 vCPUs (AMD EPYC).", "phonopy, phonon dispersion from given force constants (15 atoms): 1 s on 4 vCPUs (AMD EPYC).", "Together these used 9.9 vCPU-hours."]}}